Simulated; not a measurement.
{"series": "dissociative adsorption, as the cover of the other sites changes (reaction: SbH₃(g) → SbH₂* + H*; crystal: Si; face: (001)-2×1 with rebonded SB steps; at the two atoms of the upper terrace's last dimer (bare Si and bare Si))", "what_changes": "the cover of the other sites", "about": "These values are gathered from the members' own records, and the series may have further members that aren't given here. A pair of members is compared in the methods that have both. The methods disagree on it if two put it in opposite orders, each by more than any stated margin, and it's otherwise too close to tell if one is within that margin. Signs are counted likewise. A percentage is null where the mean size is within the margin. Agreement between methods doesn't show that they're right.", "quantities": [{"quantity": "the reaction energy, in eV", "methods_and_checks": [{"for": ["H"], "about": "Plane-wave PAW DFT on slabs in the DFT code, with no zero-point terms. A learned potential proposed the structures, r²SCAN+rVV10 converged them, and any other method is a single point on those. This sort of step missed our check against measurements. Against 3 measured activation energies of hydrides' and HCl's sticking on Si(001) and Ge(001), with zero-point terms added and the lowest of our mechanisms for each, r²SCAN+rVV10 was off by 0.33 eV on average (98% of their mean size), and too low in each. On the same structures the error was 0.26 eV (77%) in HSE06-D3(BJ), 0.21 eV (62%) in rev-vdW-DF2, 0.19 eV (57%) in RPBE. An apparent activation energy of sticking is only a rough measure of the saddle's energy from the gas. RPBE has no dispersion term, so can put a state that dispersion binds, as it does a large adsorbed molecule, far too high. The methods' agreement is therefore also counted without it. A value “on a cluster” is a hybrid's on the slab, corrected to the named method on a cluster that is cut from it, and so isn't independent of that hybrid's."}, {"for": ["none"], "about": "Plane-wave PAW DFT on slabs in the DFT code, with no zero-point terms. A learned potential proposed the structures, r²SCAN+rVV10 converged them, and any other method is a single point on those. This sort of step missed our check against measurements. Against 3 measured activation energies of hydrides' and HCl's sticking on Si(001) and Ge(001), with zero-point terms added and the lowest of our mechanisms for each, r²SCAN+rVV10 was off by 0.33 eV on average (98% of their mean size), and too low in each. On the same structures the error was 0.26 eV (77%) in HSE06-D3(BJ), 0.21 eV (62%) in rev-vdW-DF2, 0.19 eV (57%) in RPBE. An apparent activation energy of sticking is only a rough measure of the saddle's energy from the gas. RPBE has no dispersion term, so can put a state that dispersion binds, as it does a large adsorbed molecule, far too high. The methods' agreement is therefore also counted without it."}], "members": [{"member": "H", "note": "Its own record lists a doubt.", "r²SCAN+rVV10": -2.62, "CCSD(T) on a cluster": -2.62, "HSE06-D3(BJ)": -2.75, "rev-vdW-DF2": -2.42, "RPBE": -2.11, "ωB97M-V on a cluster": -2.76}, {"member": "none", "note": "Its own record lists a doubt.", "r²SCAN+rVV10": -2.52, "HSE06-D3(BJ)": -2.67, "rev-vdW-DF2": -2.3, "RPBE": -1.95}], "agreement": {"margin": 0.03, "all methods but CCSD(T) on a cluster and RPBE and ωB97M-V on a cluster": {"on_each_member's_sign": {"agree": 2, "disagree": 0}, "on_each_pair's_order": {"agree": 1, "disagree": 0}}, "all methods": {"on_each_member's_sign": {"agree": 2, "disagree": 0}, "on_each_pair's_order": {"agree": 1, "disagree": 0}}, "HSE06-D3(BJ) against r²SCAN+rVV10": {"on_each_member's_sign": {"agree": 2, "disagree": 0}, "on_each_pair's_order": {"agree": 1, "disagree": 0}, "mean_difference": -0.14, "mean_absolute_difference_as_percent_of_the_mean_size": 5.4, "mean_absolute_difference_in_changes_between_members_as_percent_of_their_mean_size": 20.0}, "rev-vdW-DF2 against r²SCAN+rVV10": {"on_each_member's_sign": {"agree": 2, "disagree": 0}, "on_each_pair's_order": {"agree": 1, "disagree": 0}, "mean_difference": 0.21, "mean_absolute_difference_as_percent_of_the_mean_size": 8.2, "mean_absolute_difference_in_changes_between_members_as_percent_of_their_mean_size": 20.0}, "RPBE against r²SCAN+rVV10": {"on_each_member's_sign": {"agree": 2, "disagree": 0}, "on_each_pair's_order": {"agree": 1, "disagree": 0}, "mean_difference": 0.54, "mean_absolute_difference_as_percent_of_the_mean_size": 21.0, "mean_absolute_difference_in_changes_between_members_as_percent_of_their_mean_size": 60.0}}}]}